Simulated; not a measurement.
{"series": "X–H → bare X + H in a nearby bond, in a cell of charge +1 (X is the site's own atom), at the dangling bond that H112 leaves in a stack of SiO₂ on relaxed Si₀.₇₅Ge₀.₂₅(001), and in stacks of the same bonding, by the channel's share of Ge", "what_changes": "the channel's share of Ge", "about": "These values are gathered from the members' own records, and the series may have further members that aren't given here. A pair of members is compared in the methods that have both. The methods disagree on it if two put it in opposite orders, each by more than any stated margin, and it's otherwise too close to tell if one is within that margin. Signs are counted likewise. A percentage is null where the mean size is within the margin. Agreement between methods doesn't show that they're right.", "quantities": [{"quantity": "the reverse barrier, in eV", "methods_and_checks": [{"for": ["25%: a dangling bond on Ge, backed by three Si, with Si₀.₇₅Ge₀.₂₅"], "about": "Plane-wave PAW DFT, with waves that fade out about a cutoff of 510 eV and end at 561, the one k-point (¼, ¼, ¼) and 0.01 eV of Gaussian smearing. A learned potential proposed each route, and r²SCAN and HSE06 each relaxed its ends and its elastic band, unless a member's note says otherwise. The other hybrids are single points on HSE06's path, and the other functionals on r²SCAN's. Each member has its own lowest route, so the partner atoms can differ, as well as what the series changes. A route has a start and an end. Each is this route's own local minimum, with the reactants or the products side by side, and their lowest form can lie well under it. Against 10 measured activation energies of H₂'s reaction with dangling bonds and of the H's loss, with zero-point terms, HSE06 was 0.35 eV off on average (16% of their size). That missed our marks, but beat predicting no change between like cases. The others' mean misses were: HISS 0.36 eV (17%), r²SCAN 0.39 eV (18%). At the Si and Ge of a channel, its barriers counted from H₂ in the gas were on average 0.33 eV too low (21%), and its energies to free an H atom 0.48 eV too high (18%). Some of the measured barriers count from H₂ dissolved in the oxide, which could move that first error by 0.1 eV (6%) either way. Those are all in Si, SiGe, SiC or SiO₂, and no other material's, passivant's or step's energy was checked. On SiO₂ on relaxed Si₀.₇₅Ge₀.₂₅(001): The alloy's order has two planes of pure Si and two of half Ge in turn, which a trend with depth will follow."}, {"for": ["50%: a dangling bond on Ge, backed by two Si and one Ge, with Si₀.₅Ge₀.₅"], "about": "Plane-wave PAW DFT, with waves that fade out about a cutoff of 510 eV and end at 561, the one k-point (¼, ¼, ¼) and 0.01 eV of Gaussian smearing. A learned potential proposed each route, and r²SCAN and HSE06 each relaxed its ends and its elastic band, unless a member's note says otherwise. The other hybrids are single points on HSE06's path, and the other functionals on r²SCAN's. Each member has its own lowest route, so the partner atoms can differ, as well as what the series changes. A route has a start and an end. Each is this route's own local minimum, with the reactants or the products side by side, and their lowest form can lie well under it. Against 10 measured activation energies of H₂'s reaction with dangling bonds and of the H's loss, with zero-point terms, HSE06 was 0.35 eV off on average (16% of their size). That missed our marks, but beat predicting no change between like cases. The others' mean misses were: HISS 0.36 eV (17%), r²SCAN 0.39 eV (18%). At the Si and Ge of a channel, its barriers counted from H₂ in the gas were on average 0.33 eV too low (21%), and its energies to free an H atom 0.48 eV too high (18%). Some of the measured barriers count from H₂ dissolved in the oxide, which could move that first error by 0.1 eV (6%) either way. Those are all in Si, SiGe, SiC or SiO₂, and no other material's, passivant's or step's energy was checked. For SiO₂ on relaxed Si₀.₅Ge₀.₅(001), the HSE06 barrier for electrons from Si₀.₅Ge₀.₅ into amorphous SiO₂, as a mean over its interfaces, is 0.82 eV (27%) under one laboratory's measurement. "}, {"for": ["75%: a dangling bond on Ge, backed by two Ge and one Si, with Si₀.₂₅Ge₀.₇₅"], "about": "Plane-wave PAW DFT, with waves that fade out about a cutoff of 510 eV and end at 561, the one k-point (¼, ¼, ¼) and 0.01 eV of Gaussian smearing. A learned potential proposed each route, and r²SCAN and HSE06 each relaxed its ends and its elastic band, unless a member's note says otherwise. The other hybrids are single points on HSE06's path, and the other functionals on r²SCAN's. Each member has its own lowest route, so the partner atoms can differ, as well as what the series changes. A route has a start and an end. Each is this route's own local minimum, with the reactants or the products side by side, and their lowest form can lie well under it. Against 10 measured activation energies of H₂'s reaction with dangling bonds and of the H's loss, with zero-point terms, HSE06 was 0.35 eV off on average (16% of their size). That missed our marks, but beat predicting no change between like cases. The others' mean misses were: HISS 0.36 eV (17%), r²SCAN 0.39 eV (18%). At the Si and Ge of a channel, its barriers counted from H₂ in the gas were on average 0.33 eV too low (21%), and its energies to free an H atom 0.48 eV too high (18%). Some of the measured barriers count from H₂ dissolved in the oxide, which could move that first error by 0.1 eV (6%) either way. Those are all in Si, SiGe, SiC or SiO₂, and no other material's, passivant's or step's energy was checked. For SiO₂ on relaxed Si₀.₂₅Ge₀.₇₅(001), the HSE06 barrier for electrons from Si₀.₂₅Ge₀.₇₅ into amorphous SiO₂, as a mean over its interfaces, is 0.81 eV (26%) under one laboratory's measurement. On SiO₂ on relaxed Si₀.₂₅Ge₀.₇₅(001): The alloy's order has two planes of pure Ge and two of half Ge in turn, which a trend with depth will follow."}], "members": [{"member": "25%: a dangling bond on Ge, backed by three Si, with Si₀.₇₅Ge₀.₂₅", "note": "In r²SCAN another route's end, with the products placed otherwise, lies 0.14 eV under this one's, so the barrier from there is that much higher.", "HSE06": 0.55, "HISS": 0.64, "r²SCAN": 0.53}, {"member": "50%: a dangling bond on Ge, backed by two Si and one Ge, with Si₀.₅Ge₀.₅", "note": "In r²SCAN another route's end, with the products placed otherwise, lies 0.11 eV under this one's, so the barrier from there is that much higher.", "HSE06": 0.56, "HISS": 0.67, "r²SCAN": 0.54}, {"member": "75%: a dangling bond on Ge, backed by two Ge and one Si, with Si₀.₂₅Ge₀.₇₅", "note": "In r²SCAN another route's end, with the products placed otherwise, lies 0.10 eV under this one's, so the barrier from there is that much higher.", "HSE06": 0.68, "HISS": 0.78, "r²SCAN": 0.67}], "agreement": {"margin": 0.05, "all methods": {"on_each_member's_sign": {"agree": 3, "disagree": 0}, "on_each_pair's_order": {"agree": 2, "disagree": 0, "too_close_to_tell": 1}}, "HISS against HSE06": {"on_each_member's_sign": {"agree": 3, "disagree": 0}, "on_each_pair's_order": {"agree": 2, "disagree": 0, "too_close_to_tell": 1}, "mean_difference": 0.1, "mean_absolute_difference_as_percent_of_the_mean_size": 16.8, "mean_absolute_difference_in_changes_between_members_as_percent_of_their_mean_size": 15.4}, "r²SCAN against HSE06": {"on_each_member's_sign": {"agree": 3, "disagree": 0}, "on_each_pair's_order": {"agree": 2, "disagree": 0, "too_close_to_tell": 1}, "mean_difference": -0.0167, "mean_absolute_difference_as_percent_of_the_mean_size": 2.8, "mean_absolute_difference_in_changes_between_members_as_percent_of_their_mean_size": 7.7}}}, {"quantity": "the top's height over the separated reactants, with the site neutral, any molecule in the gas and any carrier at the band edge of the material that each member names, in eV", "methods_and_checks": [{"for": ["25%: a dangling bond on Ge, backed by three Si, with Si₀.₇₅Ge₀.₂₅"], "about": "Plane-wave PAW DFT, with waves that fade out about a cutoff of 510 eV and end at 561, the one k-point (¼, ¼, ¼) and 0.01 eV of Gaussian smearing. A learned potential proposed each route, and r²SCAN and HSE06 each relaxed its ends and its elastic band, unless a member's note says otherwise. The other hybrids are single points on HSE06's path, and the other functionals on r²SCAN's. Each member has its own lowest route, so the partner atoms can differ, as well as what the series changes. A route has a start and an end. Each is this route's own local minimum, with the reactants or the products side by side, and their lowest form can lie well under it. Against 10 measured activation energies of H₂'s reaction with dangling bonds and of the H's loss, with zero-point terms, HSE06 was 0.35 eV off on average (16% of their size). That missed our marks, but beat predicting no change between like cases. The others' mean misses were: HISS 0.36 eV (17%), r²SCAN 0.39 eV (18%). At the Si and Ge of a channel, its barriers counted from H₂ in the gas were on average 0.33 eV too low (21%), and its energies to free an H atom 0.48 eV too high (18%). Some of the measured barriers count from H₂ dissolved in the oxide, which could move that first error by 0.1 eV (6%) either way. Those are all in Si, SiGe, SiC or SiO₂, and no other material's, passivant's or step's energy was checked. On SiO₂ on relaxed Si₀.₇₅Ge₀.₂₅(001): The alloy's order has two planes of pure Si and two of half Ge in turn, which a trend with depth will follow."}, {"for": ["50%: a dangling bond on Ge, backed by two Si and one Ge, with Si₀.₅Ge₀.₅"], "about": "Plane-wave PAW DFT, with waves that fade out about a cutoff of 510 eV and end at 561, the one k-point (¼, ¼, ¼) and 0.01 eV of Gaussian smearing. A learned potential proposed each route, and r²SCAN and HSE06 each relaxed its ends and its elastic band, unless a member's note says otherwise. The other hybrids are single points on HSE06's path, and the other functionals on r²SCAN's. Each member has its own lowest route, so the partner atoms can differ, as well as what the series changes. A route has a start and an end. Each is this route's own local minimum, with the reactants or the products side by side, and their lowest form can lie well under it. Against 10 measured activation energies of H₂'s reaction with dangling bonds and of the H's loss, with zero-point terms, HSE06 was 0.35 eV off on average (16% of their size). That missed our marks, but beat predicting no change between like cases. The others' mean misses were: HISS 0.36 eV (17%), r²SCAN 0.39 eV (18%). At the Si and Ge of a channel, its barriers counted from H₂ in the gas were on average 0.33 eV too low (21%), and its energies to free an H atom 0.48 eV too high (18%). Some of the measured barriers count from H₂ dissolved in the oxide, which could move that first error by 0.1 eV (6%) either way. Those are all in Si, SiGe, SiC or SiO₂, and no other material's, passivant's or step's energy was checked. For SiO₂ on relaxed Si₀.₅Ge₀.₅(001), the HSE06 barrier for electrons from Si₀.₅Ge₀.₅ into amorphous SiO₂, as a mean over its interfaces, is 0.82 eV (27%) under one laboratory's measurement. "}, {"for": ["75%: a dangling bond on Ge, backed by two Ge and one Si, with Si₀.₂₅Ge₀.₇₅"], "about": "Plane-wave PAW DFT, with waves that fade out about a cutoff of 510 eV and end at 561, the one k-point (¼, ¼, ¼) and 0.01 eV of Gaussian smearing. A learned potential proposed each route, and r²SCAN and HSE06 each relaxed its ends and its elastic band, unless a member's note says otherwise. The other hybrids are single points on HSE06's path, and the other functionals on r²SCAN's. Each member has its own lowest route, so the partner atoms can differ, as well as what the series changes. A route has a start and an end. Each is this route's own local minimum, with the reactants or the products side by side, and their lowest form can lie well under it. Against 10 measured activation energies of H₂'s reaction with dangling bonds and of the H's loss, with zero-point terms, HSE06 was 0.35 eV off on average (16% of their size). That missed our marks, but beat predicting no change between like cases. The others' mean misses were: HISS 0.36 eV (17%), r²SCAN 0.39 eV (18%). At the Si and Ge of a channel, its barriers counted from H₂ in the gas were on average 0.33 eV too low (21%), and its energies to free an H atom 0.48 eV too high (18%). Some of the measured barriers count from H₂ dissolved in the oxide, which could move that first error by 0.1 eV (6%) either way. Those are all in Si, SiGe, SiC or SiO₂, and no other material's, passivant's or step's energy was checked. For SiO₂ on relaxed Si₀.₂₅Ge₀.₇₅(001), the HSE06 barrier for electrons from Si₀.₂₅Ge₀.₇₅ into amorphous SiO₂, as a mean over its interfaces, is 0.81 eV (26%) under one laboratory's measurement. On SiO₂ on relaxed Si₀.₂₅Ge₀.₇₅(001): The alloy's order has two planes of pure Ge and two of half Ge in turn, which a trend with depth will follow."}], "members": [{"member": "25%: a dangling bond on Ge, backed by three Si, with Si₀.₇₅Ge₀.₂₅", "note": "In r²SCAN another route's end, with the products placed otherwise, lies 0.14 eV under this one's, so the barrier from there is that much higher.", "HSE06": 2.34, "HISS": 2.38, "r²SCAN": 2.46}, {"member": "50%: a dangling bond on Ge, backed by two Si and one Ge, with Si₀.₅Ge₀.₅", "note": "In r²SCAN another route's end, with the products placed otherwise, lies 0.11 eV under this one's, so the barrier from there is that much higher.", "HSE06": 2.5, "HISS": 2.56, "r²SCAN": 2.6}, {"member": "75%: a dangling bond on Ge, backed by two Ge and one Si, with Si₀.₂₅Ge₀.₇₅", "note": "In r²SCAN another route's end, with the products placed otherwise, lies 0.10 eV under this one's, so the barrier from there is that much higher.", "HSE06": 2.64, "HISS": 2.72, "r²SCAN": 2.74}], "agreement": {"margin": 0.05, "all methods": {"on_each_member's_sign": {"agree": 3, "disagree": 0}, "on_each_pair's_order": {"agree": 3, "disagree": 0}}, "HISS against HSE06": {"on_each_member's_sign": {"agree": 3, "disagree": 0}, "on_each_pair's_order": {"agree": 3, "disagree": 0}, "mean_difference": 0.06, "mean_absolute_difference_as_percent_of_the_mean_size": 2.4, "mean_absolute_difference_in_changes_between_members_as_percent_of_their_mean_size": 13.3}, "r²SCAN against HSE06": {"on_each_member's_sign": {"agree": 3, "disagree": 0}, "on_each_pair's_order": {"agree": 3, "disagree": 0}, "mean_difference": 0.107, "mean_absolute_difference_as_percent_of_the_mean_size": 4.3, "mean_absolute_difference_in_changes_between_members_as_percent_of_their_mean_size": 6.7}}}]}